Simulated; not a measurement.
{"formula": "PdSnF6", "space_group": "P-31c", "property": "dielectric response", "method": {"name": "r²SCAN finite displacements for the vibrations and the Born charges, by forces and Berry phases, and HSE06 perturbation theory for the electronic permittivity, at 0 K, in its magnetic order", "program": "dft", "known_error": "In our tests of this method on magnetic insulators in which HSE06 gave a value, most of them with a U, the electronic permittivity was typically 5% from the measured one (12 crystals, whose mean errors reached 10%), and the static one typically 7% (15, many measured at room temperature, whose mean errors reached 21%), but no tested crystal had a moment on a 4d or 5d metal."}, "notes": ["Perturbation theory here doesn't take r²SCAN with spin, so the electronic permittivity is HSE06's, on the same structure.", "The indices and the reflectance, at normal incidence, hold well below the gap and above the vibrations, and the polarisability is by Clausius and Mossotti's relation. A single permittivity is a mean over directions, and the single index and the reflectance follow from the mean electronic permittivity. The principal indices are listed lowest first, and the birefringence is their spread.", "Tensors have x along a and y in the plane of a and b, and a Born tensor is that of the atom at its site's listed position, with a row for each direction of the field.", "The listed frequencies are harmonic, at Γ and transverse, with each degenerate set given once. Stability away from Γ wasn't calculated.", "The values leave out spin–orbit coupling.", "The remaining notes are on the crystal's structure and ground state.", "r²SCAN can choose the wrong magnetic order, or give one to a crystal that really has none."], "caution": "The crystal's structure or ground state is in some doubt; see the notes after the results.", "values": {"static_permittivity": 5.4, "electronic_permittivity": 2.46, "ionic_permittivity": 2.94, "refractive_index": 1.57, "principal_refractive_indices": [1.553, 1.553, 1.597], "birefringence": 0.043, "reflectance_below_the_gap": 0.049, "electronic_polarisability_Å3_per_formula_unit": 8.59, "static_permittivity_tensor": [[5.03, 0, 0], [0, 5.03, 0], [0, 0, 6.16]], "electronic_permittivity_tensor": [[2.41, 0, 0], [0, 2.41, 0], [0, 0, 2.55]], "born_charges_e": [{"site": "Pd", "mean": 2.41, "tensor": [[2.3, 0, 0], [0, 2.3, 0], [0, 0, 2.63]]}, {"site": "Sn", "mean": 4.07, "tensor": [[3.94, 0.57, 0], [-0.57, 3.94, 0], [0, 0, 4.34]]}, {"site": "F", "mean": -1.08, "tensor": [[-0.7, -0.05, -0.02], [0.09, -1.37, -0.6], [0.02, -0.61, -1.16]]}], "infrared_active_frequencies_cm-1": [80, 142, 156, 161, 169, 192, 281, 300, 304, 531, 533, 536], "permittivity_that_each_adds": [0.14, 0.5, 0.28, 0.01, 0.04, 0.57, 0.32, 0.07, 0.3, 0.31, 0.28, 0.1], "other_optical_frequencies_cm-1": [84, 114, 115, 136, 170, 207, 218, 253, 282, 284, 293, 300, 303, 457, 463, 582, 586, 618], "highest_polar_longitudinal_frequency_cm-1": 626}, "structure": {"cell": {"a": 5.083, "c": 9.83}, "sites": [["Pd", "2c", "1/3", "2/3", 0.25], ["Sn", "2b", 0, 0, 0], ["F", "12i", -0.0005, 0.3159, 0.1173]], "relaxed_in": "r²SCAN", "starting_structure": "a calculated one from the Alexandria database"}, "ground_state": {"method": "r²SCAN", "program": "dft", "energy_above_hull_meV_per_atom": 6, "magnetic_order": "antiferromagnetic"}, "notes_on_the_results": {"notes": ["Of the 2.94 that the ions add to the mean permittivity, 0.57 comes from the vibration at 192 cm⁻¹ (kinetic energy 70% F and 30% Sn), 0.50 from that at 142 cm⁻¹ (68% F, 21% Pd and 10% Sn) and 0.32 from that at 281 cm⁻¹ (82% F and 18% Sn). The lowest vibration that adds 0.1 or more is at 80 cm⁻¹ (54% F and 46% Sn), and adds 0.14. The polar vibrations' mean frequency, weighted by what each adds and taken over inverse squares, is 185 cm⁻¹.", "The lowest optical vibration's kinetic energy is 54% F and 46% Sn, and the highest one's 81% F and 19% Sn.", "The structure's symmetry forbids piezoelectricity.", "For comparison, the crystal was relaxed again and calculated wholly in PBEsol, with a U of 3.5 eV on Pd. Its volume there is 0.8% larger. Its gap on the k-mesh is then 2.75 eV. That gives a mean electronic permittivity of 2.81 and a static one of 5.90, with the lowest vibration at 79 cm⁻¹. That relaxation, and any run in PBEsol with phonons or Berry phases, count in this record's times, but not in its values.", "The remaining notes are on the crystal's structure and ground state.", "The crystal lies 6 meV per atom above another structure of this formula, one built by analogy with a form of NiSnF₆, in space group R-3.", "Without a U, the gap in r²SCAN of a compound with moments on an open d shell can be several times too narrow."]}, "run_times": {"this_property": ["r²SCAN finite-difference Γ-point phonons with their ground state (16 atoms, 75 k-points, spin-polarised): 3.9 min on 16 vCPUs (Intel Xeon).", "r²SCAN single point with Berry-phase polarisation (16 atoms, 108 k-points, spin-polarised): 42 s on 4 vCPUs (Intel Xeon).", "r²SCAN single point with Berry-phase polarisation, 8 runs (16 atoms, 108 k-points, spin-polarised): 18 to 52 s each on 16 vCPUs (Intel Xeon), summing to 4.0 min.", "HSE06 single point (16 atoms, 32 k-points, spin-polarised): 39 s on 16 vCPUs (Intel Xeon).", "HSE06 DFPT permittivity and Born charges with their ground state (16 atoms, 32 k-points, further k-points of its own for the field's response, spin-polarised): 3.1 min on 32 vCPUs (Intel Xeon).", "PBEsol+U single point, 2 runs (16 atoms, spin-polarised): 8 s (48 k-points) and 22 s (256 k-points) on 4 vCPUs (AMD EPYC).", "PBEsol+U relaxation (16 atoms, 48 k-points, spin-polarised, 6 steps): 16 s on 4 vCPUs (AMD EPYC).", "PBEsol+U single point with band energies, 3 runs (16 atoms, 256 k-points, spin-polarised): from 16 s (bands at 22 k-points) to 28 s (bands at 52 k-points) on 16 vCPUs (AMD EPYC), summing to 63 s.", "PBEsol+U DFPT Γ-point phonons, permittivity and Born charges with their ground state (16 atoms, 75 k-points, further k-points of its own for the field's response, spin-polarised): 94 s on 16 vCPUs (Intel Xeon).", "Together these used 4.7 vCPU-hours."]}}